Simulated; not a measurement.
{"formula": "CaAc3Mn4O12", "space_group": "Amm2", "property": "band gap", "method": {"name": "HSE06, without phonons or spin–orbit coupling", "program": "dft", "known_error": "In our tests HSE06 and r²SCAN disagreed on which magnets are half-metals, as on Co₂MnSi and Co₂FeSi, and we have no test of one spin's gap against measurement."}, "notes": ["HSE06 exaggerates a metal's splitting of the spins, and can make a half-metal of one that really has no such gap, or no moments.", "The calculation keeps the crystal's symmetry, so it could miss a gap that needs orbitals or charges to order, or atoms to pair.", "The remaining notes are on the crystal's structure and ground state.", "r²SCAN+U can choose the wrong magnetic order, or give one to a crystal that really has none."], "caution": "The crystal's structure or ground state is in some doubt; see the notes after the results.", "structure": {"cell": {"a": 7.851, "b": 7.826, "c": 7.875}, "sites": [["Ca", "2a", 0, 0, -0.0008], ["Mn", "8f", 0.2454, 0.2498, 0.2416], ["Ac", "2a", 0, 0, 0.4944], ["Ac", "2b", 0.5, 0, 0.4885], ["Ac", "2b", 0.5, 0, 0.9895], ["O", "4c", 0.2181, 0, 0.7557], ["O", "4c", 0.2785, 0, 0.2354], ["O", "4d", 0, 0.2151, 0.2323], ["O", "4e", 0.5, 0.2243, 0.7416], ["O", "8f", 0.2513, 0.2388, 0.4916]], "relaxed_in": "r²SCAN+U (U = 1.7 eV on Mn)", "starting_structure": "a guess, made by putting other elements into another crystal's structure, and relaxing or resizing it with learned potentials"}, "values": {"band_gap_eV": 0.0, "gap_of_one_spin_eV": 4.76, "sizes_of_the_largest_moments_within_atomic_spheres_μB": {"Mn": 3.32}}, "ground_state": {"method": "r²SCAN+U", "program": "dft", "energy_above_hull_meV_per_atom": 0, "band_gap_eV": 0.0, "band_gap_with_spin_orbit_eV": 0.0, "magnetic_order": "ferromagnetic", "kind_of_order_is_decided_in_this_method": false}, "notes_on_the_results": {"notes": ["It is a half-metal in HSE06: the minority spin has a gap of 4.76 eV, with the Fermi level about 2.4 eV above the gap's lower edge.", "In r²SCAN+U it is a half-metal too.", "The remaining notes are on the crystal's structure and ground state.", "The crystal comes out as a metal with its U, which suits insulators: a U favours moments, and an order of charges or orbitals that would open a gap can be missed."]}, "run_times": {"this_property": ["HSE06 single point with band energies, 2 runs (20 atoms, 32 k-points, bands at 5 k-points, spin-polarised): 56 to 98 s each on 32 vCPUs (Intel Xeon).", "PBEsol+U single point, 6 runs (20 atoms, 16 k-points, spin-polarised): 28 to 48 s each on 4 vCPUs (Intel Xeon), summing to 4.0 min.", "PBEsol+U search for the lowest filling of the orbitals (20 atoms, 16 k-points, spin-polarised, light settings): 2.7 min on 4 vCPUs (Intel Xeon).", "Together these used 1.8 vCPU-hours."]}}